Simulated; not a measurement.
{"formula": "La2TeI2", "space_group": "R-3m", "property": "orbital make-up of the electronic states", "method": {"name": "r²SCAN+rVV10, with Löwdin's projections of the states", "program": "our DFT code", "known_error": "In our tests on 61 crystals, our DFT code and VASP agreed within 0.05 eV on a centre and 1 point on a share nine times in ten, but another choice of orbitals often changes a share by 10 to 60% of itself, and typically moves a centre by 0.1 eV, or by 0.3 for an early metal's d and 0.7 for a metal's p."}, "notes": ["Our DFT code projects the states on free atoms' orbitals, made orthogonal by Löwdin's method, and our own script averages over energy, so counts and shares are approximate.", "A shell's centre is the mean energy of the middle 80% of its filled states, over all its element's atoms, and its marks are the means around their 10% and 90% points. Its count includes its share of the bonds, so a formally empty shell has one too.", "Energies are from the Fermi level, and states are counted down to −12 eV, or −17 for La 5d, Te 5s, Te 5p and I 5p. A shell may have gaps between its marks, so its centre is a mean and needn't be a level. Weight in a distant band can pull a mark far out, and the centre too.", "Densities of states are of both spins, and are converged to about 5%, except beside narrow peaks and in dips. Those at the Fermi level are averaged over about 0.1 eV, so beside a steep edge they take in its tail.", "The rest of the states lies in shells that aren't named, such as most elements' outer s, or in no orbital, as between the atoms. Most metals' empty p shells aren't projected on, so their neighbours' counts and shares take in part of that weight.", "The d shell of La is wide enough to take in part of the neighbours' states, so its weight in the filled states and at the Fermi level can be too high.", "The f shell of La is empty in the free atom, so its count is mixed in from other states, and its weight in the filled states and at the Fermi level depends much on the projection.", "These states are calculated without spin–orbit coupling, which would split I 5p and Te 5p."], "values": {"filled_shells": {"La 5d": {"electrons_per_atom": 2.2, "centre_eV": null, "lower_mark_eV": null, "upper_mark_eV": -0.3}, "La 4f": {"electrons_per_atom": 0.2, "centre_eV": -2.26, "lower_mark_eV": -4.4, "upper_mark_eV": -0.1}, "Te 5s": {"electrons_per_atom": 1.5, "centre_eV": -12.37, "lower_mark_eV": -12.5, "upper_mark_eV": -12.3}, "Te 5p": {"electrons_per_atom": 4.2, "centre_eV": -4.19, "lower_mark_eV": -5.1, "upper_mark_eV": -3.5}, "I 5p": {"electrons_per_atom": 5.2, "centre_eV": -4.35, "lower_mark_eV": -5.2, "upper_mark_eV": -3.6}}, "states_at_the_fermi_level_per_eV_per_atom": 0.51, "mean_states_per_eV_per_atom_in_ranges_from_the_fermi_level": {"−1.5 to 0 eV": 0.27, "−0.3 to 0 eV": 0.32, "0 to 0.3 eV": 0.61, "0 to 1.5 eV": 3.42}, "shares_at_the_fermi_level_percent": {"La 5d": 73, "La 4f": 17, "I 5p": 3, "Te 5p": 1, "the rest": 6}, "states_at_the_fermi_level_per_eV_per_atom_of_its_element": {"La 5d": 0.92, "La 4f": 0.21, "Te 5s": 0.001, "Te 5p": 0.036, "I 5p": 0.042}}, "structure": {"cell": {"a": 4.517, "c": 32.745}, "sites": [["La", "6c", 0, 0, 0.3876], ["Te", "3a", 0, 0, 0], ["I", "6c", 0, 0, 0.2172]], "relaxed_in": "r²SCAN+rVV10", "starting_structure": "a calculated one from the Materials Project"}, "ground_state": {"method": "r²SCAN+rVV10", "program": "our DFT code", "energy_above_hull_meV_per_atom": 0, "magnetic_order": "none"}, "notes_on_the_results": {"notes": ["Part of La 5d lies far down, among the s bands, which pull its lower mark down to −8.7 eV, and can pull its centre too, which comes out at −3.17 eV, so neither is given as a value.", "Within 1.5 eV of the Fermi level the density of states, per eV and atom and averaged over about 0.1 eV, is highest (12.41) at +1.30 eV. Unaveraged, it is under 0.002, as in a gap or a very light band, from about −3.14 to −1.24 eV."]}, "run_times": {"this_property": ["Our DFT code, r²SCAN+rVV10 single point with density of states (5 atoms, 9×9×9 k-mesh, 17×17×17 k-mesh for the density of states): 29 s on 16 vCPUs (AMD EPYC)."]}}